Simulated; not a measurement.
{"formula": "BaCu4Se4", "space_group": "I4/m", "property": "relaxed structure and formation energy", "method": {"name": "r²SCAN", "program": "dft", "known_error": "On compounds other than oxides and halides in our tests, it missed measured formation enthalpies by 0.06 eV per atom and volumes by 1.6% on average. Its competing phases and elements may have used any of our builds. Put on one zero, their energies agreed within 0.13 meV per atom in nine of ten, but about one magnetic run in fifty ended in another state."}, "notes": ["A learned potential took the relaxation's first steps, and DFT finished it. No distortion of lower symmetry was looked for, except any that an order of spins or orbitals brings, so the crystal may be unstable against one.", "The hull is built from a list of measured and predicted phases of these elements, in the same method. Most of those were relaxed by a learned potential and then loosely by DFT, which in a few left the potential's cell as it was.", "In our tests the cohesive energies of 22 transition metals missed by 0.4 eV per atom on average, and a compound carries its elements' errors in proportion.", "The states at the Fermi level are averaged over about 0.1 eV.", "The formation energy is relative to bcc Ba, fcc Cu and trigonal Se.", "Our list of phases has no other structure of this formula, so none was compared."], "values": {"formation_energy_eV_per_atom": -0.588, "energy_above_hull_meV_per_atom": 99, "cohesive_energy_eV_per_atom": 3.67, "band_gap_eV": 0.0, "states_at_fermi_level_per_eV_per_atom": 0.81, "unenhanced_sommerfeld_coefficient_mJ_per_K2_per_mol_of_atoms": 1.9, "density_g_per_cm3": 6.02, "volume_Å3_per_atom": 21.68, "magnetic_order": "none", "dimensions_of_bonding": 3, "is_polar": false, "nearest_neighbours_Å": {"Cu–Se": 2.38, "Ba–Se": 3.36}, "neighbours": {"Ba": "8 Se at 3.36 Å [BaSe₈ cube]", "Cu": "3 Se (2 at 2.38 and 1 at 2.40 Å) and 5 Cu (1 at 2.68 and 4 at 2.78 Å) [1 more Se at 3.12 Å]", "Se": "3 Cu (2 at 2.38 and 1 at 2.40 Å) and 2 Ba at 3.36 Å"}, "shortest_distances_of_other_pairs_Å": {"Ba–Cu": 3.88}, "lowest_mixture_of_other_formulas": [{"formula": "Cu3Se2", "space_group": "P-42_1m", "share_of_atoms": 0.556, "formation_energy_eV_per_atom": -0.191, "structure_is_from": "the Materials Project"}, {"formula": "BaCuSe2", "space_group": "P4/nmm", "share_of_atoms": 0.444, "formation_energy_eV_per_atom": -1.307, "structure_is_by_analogy": true}], "energy_above_that_mixture_meV_per_atom": 99}, "structure": {"cell": {"a": 9.787, "c": 4.074}, "sites": [["Ba", "2a", 0, 0, 0], ["Cu", "8h", 0.0796, 0.3884, 0], ["Se", "8h", 0.2372, 0.5762, 0]], "relaxed_in": "r²SCAN", "before_relaxation": {"source": "a calculated one from the Alexandria database", "space_group": "I4/m", "cell": {"a": 9.846, "c": 4.105}, "sites": [["Ba", "2a", 0, 0, 0], ["Cu", "8h", 0.0827, 0.3889, 0], ["Se", "8h", 0.2384, 0.5792, 0]]}}, "notes_on_the_results": {"notes": ["Through its 8 Se, Ba shares faces with 2 Ba, edges with 4 Cu, and corners with 16 Cu. Through its 3 Se, Cu shares an edge with 1 Ba, and corners with 4 Ba and 6 Cu (Cu–Se–Cu 71 to 118°).", "No lower state came from starting with parallel or opposed spins."]}, "run_times": {"relaxation_and_ground_state": ["The learned potential PET-MAD, first guess at the structure, which DFT may not use (9 atoms): 16 s on 4 vCPUs (AMD EPYC).", "r²SCAN single point, 8 runs (9 atoms): from 10 s (192 k-points, light settings) to 64 s (160 k-points, spin-polarised, light settings) on 4 vCPUs (Intel Xeon), summing to 3.5 min.", "r²SCAN single point, 4 runs: from 9 s (18 atoms, 80 k-points, spin-polarised, light settings) to 56 s (18 atoms, 96 k-points, spin-polarised, light settings) on 16 vCPUs (Intel Xeon), summing to 94 s.", "r²SCAN relaxation (9 atoms, 192 k-points, 6 steps): 17 s on 16 vCPUs (Intel Xeon).", "r²SCAN single point with band energies (9 atoms, 320 k-points, bands at 166 k-points): 24 s on 16 vCPUs (Intel Xeon).", "Together these used 51 vCPU-minutes."]}}